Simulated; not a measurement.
{"formula": "YMo2Si2C", "space_group": "P4/mmm", "property": "electric field gradients and quadrupole couplings", "method": {"name": "r²SCAN", "program": "dft", "known_error": "In our tests on 74 crystals, 83 quadrupole couplings of various elements lay typically 10% from the measured ones, and within 25% four times in five, though small ones can be far off."}, "notes": ["The gradients are for atoms at rest. Vzz is the tensor's principal value of largest size. A coupling is the size of eQVzz/h, for the isotope's tabulated quadrupole moment Q (Stone, IAEA, INDC(NDS)-0833, 2021)."], "caution": "Some of these results are doubtful; see the notes after them.", "structure": {"cell": {"a": 4.201, "c": 5.291}, "sites": [["Y", "1a", 0, 0, 0], ["Mo", "2e", 0, 0.5, 0.5], ["Si", "2h", 0.5, 0.5, 0.2208], ["C", "1b", 0, 0, 0.5]], "relaxed_in": "r²SCAN", "starting_structure": "a calculated one from the Alexandria database"}, "values": {"sites": {"Y": {"Vzz_1e21_V_per_m2": -7.76, "asymmetry": 0.0}, "Mo": {"Vzz_1e21_V_per_m2": 17.8, "asymmetry": 0.49, "Vzz_axis": "along c", "isotope": "95Mo", "quadrupole_coupling_size_MHz": 9.46, "highest_NQR_line_MHz": 2.72}, "Si": {"Vzz_1e21_V_per_m2": 0.35, "asymmetry": 0.0}, "C": {"Vzz_1e21_V_per_m2": 2.77, "asymmetry": 0.0}}}, "ground_state": {"method": "r²SCAN", "program": "dft", "energy_above_hull_meV_per_atom": 72, "magnetic_order": "none"}, "notes_on_the_results": {"notes": ["By Löwdin's projections, Mo's d orbitals hold 5.34 electrons, and dxy + dx²−y² − (dxz + dyz)/2 − dz² is −0.06, with z along the axis of Vzz. These counts move charge from anions to cations, so they compare only between sites with like neighbours, and to about 0.03 electron. A positive imbalance makes Vzz more positive, but uneven p orbitals, which aren't counted, often outweigh it.", "At Y, Si and C, a coarser mesh of k-points may change the gradient by up to a quarter, or by 0.04 × 10²¹ V/m² where it is small."]}, "run_times": {"this_property": ["r²SCAN single point with electric field gradients (6 atoms, 4,312 k-points): 8 s on 16 vCPUs (AMD EPYC).", "r²SCAN single point with electric field gradients (6 atoms, 1,936 k-points): 13 s on 4 vCPUs (AMD EPYC).", "r²SCAN single point (6 atoms, 972 k-points): 11 s on 4 vCPUs (AMD EPYC).", "Together these used 3.7 vCPU-minutes."]}}